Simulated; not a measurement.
{"formula": "MgPd6Pt2", "space_group": "P4_2/mnm", "property": "electric field gradients and quadrupole couplings", "method": {"name": "r²SCAN", "program": "our DFT code", "known_error": "These runs use's own PAW data, which differ from the ground state's."}, "notes": ["The gradients are for atoms at rest. Vzz is the tensor's principal value of largest size. A coupling is the size of eQVzz/h, for the isotope's tabulated quadrupole moment Q (Stone, IAEA, INDC(NDS)-0833, 2021). A site's number counts its element's sites in the structure's order.", "Spin–orbit coupling is left out, which can move the gradients at and beside Pt. In our tests it moved some heavy elements' by next to nothing, and Bi's in Bi₂Se₃ by over half.", "We haven't compared a gradient at Pt with measurement, so the known error doesn't cover it."], "caution": "Some of these results are doubtful; see the notes after them.", "structure": {"cell": {"a": 8.299, "c": 3.929}, "sites": [["Mg", "2a", 0, 0, 0], ["Pd", "4f", 0.3376, 0.3376, 0], ["Pd", "8i", 0.0039, 0.3315, 0], ["Pt", "4g", 0.3315, 0.6685, 0]], "relaxed_in": "r²SCAN", "starting_structure": "a calculated one from the Alexandria database"}, "values": {"sites": {"Mg": {"Vzz_1e21_V_per_m2": 0.34, "asymmetry": 0.46, "isotope": "25Mg", "quadrupole_coupling_size_MHz": 1.62, "highest_NQR_line_MHz": 0.467}, "Pd1": {"Vzz_1e21_V_per_m2": -1.3, "asymmetry": 0.03, "isotope": "105Pd", "quadrupole_coupling_size_MHz": 20.8, "highest_NQR_line_MHz": 6.23}, "Pd2": {"Vzz_1e21_V_per_m2": -1.64, "asymmetry": 0.68, "isotope": "105Pd", "quadrupole_coupling_size_MHz": 26.1, "highest_NQR_line_MHz": 7.28}, "Pt": {"Vzz_1e21_V_per_m2": -3.41, "asymmetry": 0.52, "Vzz_axis": "at right angles to c"}}}, "ground_state": {"method": "r²SCAN", "program": "our DFT code", "energy_above_hull_meV_per_atom": 16, "magnetic_order": "none"}, "notes_on_the_results": {"notes": ["By Löwdin's projections in our DFT code, Pt's d orbitals hold 9.09 electrons, and dxy + dx²−y² − (dxz + dyz)/2 − dz² is −0.10, with z along the axis of Vzz. These counts move charge from anions to cations, so they compare only between sites with like neighbours, and to about 0.03 electron. A positive imbalance makes Vzz more positive, but uneven p orbitals, which aren't counted, often outweigh it.", "The gradient at Pd1, Pd2 and Pt is what is left of large parts that cancel. In our repeats of gradients over 0.3 × 10²¹ V/m² that passed our other checks, our DFT code's and VASP's sizes differed by over a quarter at 3 of 36 sites of Pd.", "At Mg, Pd1 and Pd2, a coarser mesh of k-points may change the gradient by up to a quarter, or by 0.04 × 10²¹ V/m² where it is small."]}, "run_times": {"this_property": ["Our DFT code, r²SCAN single point with electric field gradients (18 atoms, 704 k-points): 1.9 min on 4 vCPUs (Intel Xeon).", "Our DFT code, r²SCAN single point with electric field gradients on a coarser k-mesh as a check (18 atoms, 350 k-points): 1.9 min on 4 vCPUs (Intel Xeon).", "Our DFT code, r²SCAN single point (18 atoms, 350 k-points): 16 s on 16 vCPUs (AMD EPYC).", "Together these used 19 vCPU-minutes."]}}